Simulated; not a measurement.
{"property": "XPS core-level shifts at a defect", "host": "α-Al₂O₃", "formula": "Al2O3", "space_group": "R-3c", "defect": "S on a site of O", "symbol": "S_O(0)", "charge": 0, "series": ["Core-level shifts of the host's atoms around a guest on a site of O in α-Al₂O₃"], "method": "Every value is calculated by DFT, and not measured, in the plane-wave PAW program VASP 6.6.1. The cell has 190 sites, on a lattice from r²SCAN in our DFT code, with one mean-value k-point, a cutoff of 410 eV and the PAW files Al_GW, O and S_GW. The start is the lowest state of this charge in an earlier search of many sites, shapes and spins, in r²SCAN and HSE06. Its relaxation is in the meta-GGA r²SCAN, as a closed shell. That state's bonds, charges and core levels are used to choose at most three atoms, within 5.5 Å of the defect. On that structure, r²SCAN, the screened hybrid HSE06 and the GGA PBEsol give each one's binding energy as the difference of two total energies (ΔSCF), without and with a whole core hole. Its electron leaves the cell, the valence electrons relax, and the atoms and the other core electrons are held. The hole has no spin, and there is no spin–orbit coupling. Such an energy holds a constant of the PAW file, so only its shift is given, from a reference in the same supercell. Our own code aligns each cell with the perfect one by its far atoms' core levels, and takes out the potential of a charged defect's images, as Kumagai and Oba's point charges (Phys. Rev. B 89, 195205) in the crystal's calculated static permittivity. Bader charges are from critic2, with the smooth valence density summed in the whole density's basins, so they can differ from all-electron ones. The warm-ups start from neutral atoms' density, which in a charged cell draws a harmless warning from VASP's mixer (BRMIX).", "definitions": "A positive shift is to a higher binding energy. It's that between two peaks of one sample, with one Fermi level, in the limit of few defects. A defect that moves the Fermi level also moves all the peaks together, which isn't counted. A charged defect's own potential is counted, with no screening by free carriers or by a nearby defect of the other sign. The initial-state part is from the Kohn–Sham core level in the ground state, and the screening part is the rest, which is negative where the electrons screen the hole better than at the reference. The final state is the one that an SCF with a closed shell reached, and there are no satellites, widths or intensities. Few atoms lie beside a dilute defect, so a shift doesn't show that its peak could be seen. A small v is a vacancy.", "lab_check": "This method missed its lab check, whose mark was a mean miss of 25%. On 36 shifts of a host's atom with one or two known bonds changed, r²SCAN's mean miss was 0.63 eV, or 56% of the measured shifts' mean size (59% in HSE06 and 52% in PBEsol). Of the 34 that were measured at 0.3 eV or more, it gave 33 the right sign and 1 almost no shift, but it gave the smaller shift of Si–H in silicon the wrong sign. All are lines of O, C, Si, Ge or As, so no metal's line was checked, and none was measured at a lone defect in a bulk crystal. They are of the same bond at a surface, at an interface or in a film, where its strain, screening and charge differ. Our shift was too large in 13 of the 14 where our defect was charged (mostly O–H), and too small in 15 of the 22 where it was neutral. On 6 shifts between two forms of a guest, mostly in heavily doped or implanted samples, r²SCAN's mean miss was 2.55 eV (89%), with every sign right. Most of that miss is from two shifts in SiO₂ between forms of opposite charge, which it made about 2.5 times too large.", "known_error": "In our tests in r²SCAN, a cell about twice as large moved 35 shifts at 16 charged defects by a mean 0.02 eV (1.5% of their mean size) and at most 0.08, and 12 shifts at 6 neutral ones by a mean 0.04 eV (6%) and at most 0.15, at a deep defect in silicon. A cutoff of 600 eV with harder PAW files for the light elements moved 20 shifts by a mean 0.01 eV (0.7%). Like atoms' core levels in the perfect cells differ by up to 0.04 eV, and mostly by under 0.01, so a shift of under 0.1 eV means little. Searching 47 defects again, with three times the random moves, found a state that was over 0.1 eV lower at 5 of their 154 stable charges (3%), all in oxides.", "notes": ["S's own line isn't given, as this defect is the reference for S's other forms in this crystal.", "In our tests on a few gas molecules, the frozen core of this PAW file for Al put two Al 2p shifts a mean 0.15 eV (12%) off all-electron ΔSCF's in PySCF."], "lines": [{"line": "Al 2p", "atom": "Al2", "which": "the Al whose bonds the defect changes most, or one of several such, which is on or near a site of its own, 2.1 Å from the nearest part of the defect", "neighbours_in_r²SCAN": "5 O at 1.80 to 2.07 Å and 1 S at 2.10 Å", "Bader_charge_in_r²SCAN_e": 2.48, "against": "the line of Al in the perfect crystal", "shift_eV": {"r²SCAN": -0.5, "HSE06": -0.5, "PBEsol": -0.48}, "agreement_between_methods": "The three methods agree on the sign. They span 0.02 eV, or 4% of their mean size.", "parts_in_r²SCAN_eV": {"initial_state": -0.29, "screening": -0.21}, "alignment_and_images_included_in_r²SCAN_eV": 0.08, "reference_sites_in_r²SCAN": [{"neighbours": "6 O at 1.86 to 1.97 Å", "Bader_charge_e": 2.51}]}, {"line": "O 1s", "atom": "O18", "which": "of the O at and around the defect, the one with the largest initial-state shift, which is on or near a site of its own, 3.8 Å from the nearest part of the defect", "neighbours_in_r²SCAN": "4 Al at 1.80 to 2.04 Å", "Bader_charge_in_r²SCAN_e": -1.68, "against": "the line of O in the perfect crystal", "shift_eV": {"r²SCAN": 0.34, "HSE06": 0.34, "PBEsol": 0.32}, "agreement_between_methods": "The three methods agree on the sign. They span 0.02 eV, or 6% of their mean size.", "parts_in_r²SCAN_eV": {"initial_state": 0.27, "screening": 0.07}, "alignment_and_images_included_in_r²SCAN_eV": 0.08, "reference_sites_in_r²SCAN": [{"neighbours": "4 Al at 1.86 to 1.97 Å", "Bader_charge_e": -1.67}]}, {"line": "O 1s", "atom": "O6", "which": "of the O at and around the defect, the one with the largest negative initial-state shift, which is on or near a site of its own, 2.7 Å from the nearest part of the defect", "neighbours_in_r²SCAN": "4 Al at 1.83 to 2.09 Å", "Bader_charge_in_r²SCAN_e": -1.67, "against": "the line of O in the perfect crystal", "shift_eV": {"r²SCAN": -0.35, "HSE06": -0.34, "PBEsol": -0.33}, "agreement_between_methods": "The three methods agree on the sign. They span 0.02 eV, or 6% of their mean size.", "parts_in_r²SCAN_eV": {"initial_state": -0.19, "screening": -0.16}, "alignment_and_images_included_in_r²SCAN_eV": 0.08, "reference_sites_in_r²SCAN": [{"neighbours": "4 Al at 1.86 to 1.97 Å", "Bader_charge_e": -1.67}]}], "structure_in_r²SCAN": {"shape": "One S lies on a 4-fold site of O, with 4 Al at 2.10 to 2.18 Å and 2 O at 2.69 Å.", "largest_force_eV_per_Å": 0.01, "triplet_above_the_closed_shell_at_this_structure_and_k_point_eV": 6.88, "nearest_and_most_shifted_atoms": {"columns": "atom, x, y and z (Å from the defect's middle), Bader charge (e), and initial-state shift (eV; Al 2p and O 1s) from its own site in the perfect crystal, or for one of the defect's own atoms from its reference", "rows": ["S1 0.000 0.000 0.000 -1.58 –", "Al2 1.861 -0.033 0.962 +2.48 -0.29", "Al3 -0.904 -1.628 -0.961 +2.48 -0.29", "Al4 -0.865 1.407 -1.425 +2.49 -0.10", "Al5 -0.785 1.455 1.425 +2.49 -0.11", "O6 -2.293 1.408 -0.015 -1.67 -0.19", "O7 -0.069 2.692 0.016 -1.67 -0.19", "O8 -1.564 -0.145 -2.247 -1.67 -0.16", "O9 0.908 1.283 2.247 -1.67 -0.16", "O10 0.648 -1.459 -2.234 -1.67 -0.04", "O11 0.937 -1.292 2.236 -1.67 -0.04", "O12 0.847 1.510 -2.206 -1.68 -0.01", "O13 -1.732 0.022 2.207 -1.68 -0.01", "O14 2.394 -1.543 0.037 -1.68 -0.01", "O15 0.134 -2.847 -0.035 -1.68 -0.01", "O16 2.577 1.398 0.035 -1.67 +0.03", "O17 3.142 0.026 2.221 -1.68 +0.27", "O18 -1.595 -2.711 -2.219 -1.68 +0.27"]}, "primitive_cell_Å": ["-4.7596 0.0000 0.0000", "2.3798 -4.1219 0.0000", "-2.3798 1.3740 4.3321"], "supercell_matrix": [[-2, -3, -1], [0, 2, -1], [3, 0, -1]], "nearest_image_Å": 12.7}, "run_times": ["r²SCAN relaxation in VASP, with core levels and a triplet's single point (190 atoms): 827 s on 16 vCPUs (AMD EPYC).", "r²SCAN relaxation of the perfect cell in VASP, with core levels and Bader charges (190 atoms): 284 s on 16 vCPUs (AMD EPYC).", "r²SCAN single point in VASP, and its Bader charges in critic2, 2 runs (190 atoms): 225 to 226 s each on 16 vCPUs (AMD EPYC).", "r²SCAN single points without a core hole and with each, in VASP, from a semilocal warm-up, 3 runs (190 atoms): 305 to 777 s each on 16 vCPUs (AMD EPYC).", "HSE06 single point without a core hole, in VASP, from a semilocal warm-up, 2 runs (190 atoms): 733 to 979 s each on 16 vCPUs (AMD EPYC, Intel Xeon).", "HSE06 single point with a core hole, in VASP, from a semilocal warm-up, 5 runs (190 atoms): 743 to 1,348 s each on 16 vCPUs (AMD EPYC, Intel Xeon).", "PBEsol single points without a core hole and with each, in VASP, from a semilocal warm-up, 3 runs (190 atoms): 177 to 334 s each on 16 vCPUs (AMD EPYC).", "PBEsol single point without a core hole, in VASP, from a semilocal warm-up (190 atoms): 63 s on 16 vCPUs (Intel Xeon)."]}